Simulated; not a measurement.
{"formula": "MnNi14Ir", "space_group": "Amm2", "property": "plasma frequency and Fermi velocity", "method": {"name": "r²SCAN", "program": "The DFT code and BoltzTraP2 26.3.1", "known_error": "In our tests on 28 metals, its plasma frequencies missed the measured ones by 13% in the median and were mostly too high, most of all in the magnets Fe and FeSn, at 1.7 and 2.6 times the measured."}, "notes": ["BoltzTraP2 interpolated the bands from 3726 irreducible k-points. The sums over the Fermi surface are at 300 K, without spin–orbit coupling. The plasma frequency is Drude's, unscreened. All electrons are taken to have one mean free path λ, which isn't calculated. Correlations that make electrons heavier are left out.", "These are the figures of the magnetic order that is given, and can change much with that order.", "The remaining notes are on the crystal's structure and ground state.", "r²SCAN can give a metal moments that are too large, or that the real one lacks, and can choose the wrong order."], "structure": {"cell": {"a": 8.157, "b": 4.998, "c": 8.642}, "sites": [["Mn", "2a", 0, 0, 0], ["Ni", "2b", 0.5, 0, 0.1664], ["Ni", "2b", 0.5, 0, 0.6658], ["Ni", "4c", 0.2527, 0, 0.3317], ["Ni", "4c", 0.2539, 0, 0.8331], ["Ni", "4d", 0, 0.2499, 0.7488], ["Ni", "4e", 0.5, 0.2517, 0.9148], ["Ni", "8f", 0.2557, 0.2484, 0.0835], ["Ir", "2a", 0, 0, 0.4982]], "relaxed_in": "r²SCAN", "starting_structure": "a calculated one from the Alexandria database"}, "values": {"plasma_frequency_eV": 4.29, "rms_fermi_velocity_1e5_m_per_s": 2.7, "resistivity_times_mean_free_path_1e-16_ohm_m2": 9.41, "lowest_plasma_frequency_eV": 3.87, "highest_plasma_frequency_eV": 4.52, "resistivity_times_mean_free_path_along_best_axis_1e-16_ohm_m2": 8.3, "resistivity_times_mean_free_path_along_worst_axis_1e-16_ohm_m2": 12.0, "spin_polarisation_of_current_percent": 43}, "ground_state": {"method": "r²SCAN", "program": "dft", "energy_above_hull_meV_per_atom": 40, "magnetic_order": "ferromagnetic"}, "notes_on_the_results": {"notes": ["The plasma frequency is 4.52 eV along c, 4.44 along b and 3.87 along a, with a root mean square of 4.29.", "The resistivity times λ is 8.30 × 10⁻¹⁶ Ω m² along c, 8.69 along b and 12.0 along a, with a harmonic mean of 9.41.", "The mean plasma frequency is 3.63 eV for the majority spin and 2.28 eV for the minority spin, which add in squares. In these sums the two spins have 0.19 and 0.87 states per eV and atom, with root-mean-square velocities of 5.42 and 1.58 × 10⁵ m/s. With one relaxation time, the current's spin polarisation is 43%, in favour of the majority spin."]}, "run_times": {"this_property": ["r²SCAN single point with band energies, 34 runs (16 atoms, 1,200 k-points, spin-polarised): from 75 s (bands at 160 k-points) to 5.5 min (bands at 229 k-points) on 16 vCPUs, summing to 87 min.", "BoltzTraP2, band interpolation and Boltzmann transport, 4 runs (16 atoms, 34 bands): from 19 s (93 irreducible k-points) to 39 s (1,379 irreducible k-points) on 4 vCPUs (Intel Xeon), summing to 1.7 min.", "BoltzTraP2, band interpolation and Boltzmann transport (16 atoms, 34 bands, 3,726 irreducible k-points): 77 s on 32 vCPUs (Intel Xeon).", "Together these used 24 vCPU-hours."]}}